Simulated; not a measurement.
{"formula": "NpB2", "space_group": "P6/mmm", "property": "relaxed structure and formation energy", "method": {"name": "r²SCAN", "program": "dft", "known_error": "On compounds of Pa to Cm in our tests, with or without rVV10, it missed over 50 measured formation enthalpies by 0.07 to 0.08 eV per atom and 147 volumes by 2.2% on average."}, "notes": ["A learned potential took the relaxation's first steps, and DFT finished it. No distortion of lower symmetry was looked for, except any that an order of spins or orbitals brings, so the crystal may be unstable against one.", "The values with spin–orbit coupling rest on a further run, with no atom moved and the spins started along c. All the others leave it out. With Pa to Cm we haven't tested the coupling's effect on the formation energy, which can differ much between functionals.", "The hull is built from a list of measured and predicted phases of these elements, in the same method. Most of those were relaxed by a learned potential and then loosely by DFT, which in a few left the potential's cell as it was.", "In our tests the cohesive energies of Th to Cm missed by up to 1 eV per atom.", "The states at the Fermi level are averaged over about 0.1 eV.", "Our list of phases has no other structure of this formula, so none was compared.", "A partly filled 5f shell has several states in r²SCAN, and a calculation can end in one that is up to 0.1 eV per atom above the lowest, with another gap and another ranking of the magnetic orders. In our tests, r²SCAN's volumes for metals with moments on uranium, plutonium or americium ran from 6% too small to 15% too large.", "The moments on neptunium are the spins alone, without the orbital moment, which opposes the spin and is usually as large or larger. The real moments on neptunium, and their order, may be quite different, and in many such metals they vanish.", "Neptunium has no stable isotope, so this crystal is radioactive.", "DFT can miss strong correlation in the 5f bands of neptunium, so the real states at the Fermi level may be quite different.", "r²SCAN can give a metal moments that are too large, or that the real one lacks, and can choose the wrong order."], "structure": {"cell": {"a": 3.155, "c": 4.028}, "sites": [["Np", "1a", 0, 0, 0], ["B", "2d", "1/3", "2/3", 0.5]], "relaxed_in": "r²SCAN", "before_relaxation": {"source": "a measured one from the Crystallography Open Database", "space_group": "P6/mmm", "cell": {"a": 3.165, "c": 3.975}, "sites": [["Np", "1a", 0, 0, 0], ["B", "2d", "1/3", "2/3", 0.5]]}}, "values": {"formation_energy_eV_per_atom": -0.55, "energy_above_hull_meV_per_atom": 0, "cohesive_energy_eV_per_atom": 6.13, "band_gap_eV": 0.0, "states_at_fermi_level_per_eV_per_atom": 0.59, "unenhanced_sommerfeld_coefficient_mJ_per_K2_per_mol_of_atoms": 1.39, "density_g_per_cm3": 12.37, "volume_Å3_per_atom": 11.57, "magnetic_order": "ferromagnetic", "kind_of_order_is_decided_in_this_method": true, "net_moment_μB_per_formula_unit": 2.89, "formation_energy_with_spin_orbit_eV_per_atom": -0.574, "band_gap_with_spin_orbit_eV": 0.0, "states_at_fermi_level_with_spin_orbit_per_eV_per_atom": 0.62, "dimensions_of_bonding": 3, "is_polar": false, "nearest_neighbours_Å": {"B–B": 1.82, "Np–B": 2.72}, "neighbours": {"Np": "12 B at 2.72 Å and 6 Np at 3.16 Å", "B": "3 B at 1.82 Å and 6 Np at 2.72 Å"}, "lowest_mixture_of_other_formulas": [{"formula": "NpB4", "space_group": "P4/mbm", "share_of_atoms": 0.833, "formation_energy_eV_per_atom": -0.598, "structure_is_from": "the Materials Project"}, {"formula": "Np", "share_of_atoms": 0.167}], "energy_above_that_mixture_meV_per_atom": -52}, "measured": ["Measured at an unlisted temperature: a = 3.165 Å and c = 3.975 Å (Eick and Mulford, Journal of Inorganic and Nuclear Chemistry, 1969; COD 4027827). The relaxed volume is 0.7% larger.", "Measured: density 12.47 g/cm³ (hexagonal, theoretical density).", "Measured: density 12.47 g/cm³ (hexagonal, theoretical density from lattice).", "Measured: saturation moment per atom 0.1 μB (AlB2 type, approximate, magnetization).", "Measured: volume 11.49 Å³/atom (diffraction)."], "notes_on_the_results": {"notes": ["The formation energy is relative to α-Np and α-rhombohedral B.", "The relaxed crystal is itself among the listed phases, one from the Materials Project, and the Materials Project or the COD lists a sample in its space group."]}, "run_times": {"relaxation_and_ground_state": ["r²SCAN single point, 12 runs: from 3 s (3 atoms, 384 k-points, spin-polarised) to 39 s (6 atoms, 1,296 k-points, spin-polarised) on 4 vCPUs (AMD EPYC), summing to 2.9 min.", "r²SCAN single point, 5 runs (12 atoms, spin-polarised): from 16 s (576 k-points, light settings) to 1.7 min (1,836 k-points) on 16 vCPUs (AMD EPYC), summing to 3.4 min.", "r²SCAN relaxation, 7 runs (spin-polarised): from 18 s (6 atoms, 1,536 k-points, 5 steps) to 68 s (12 atoms, 288 k-points, 10 steps) on 16 vCPUs, summing to 5.1 min.", "r²SCAN relaxation (3 atoms, 7,497 k-points, spin-polarised, 5 steps): 20 s on one H100 GPU.", "r²SCAN single point with band energies (3 atoms, 7,344 k-points, bands at 444 k-points, spin-polarised): 34 s on 4 vCPUs (AMD EPYC).", "r²SCAN single point with density of states (3 atoms, 4,536 k-points, spin-polarised): 26 s on 4 vCPUs (AMD EPYC).", "r²SCAN+SOC single point with density of states (3 atoms, 4,536 k-points): 30 s on 16 vCPUs (AMD EPYC).", "Together these used 2.7 vCPU-hours and 20 s of an H100."]}}